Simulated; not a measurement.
{"formula": "Pu2Tc2Ge2C", "space_group": "C2/m", "property": "magnetic ground state among collinear orders", "method": {"name": "r²SCAN", "program": "dft", "known_error": "On compounds of Ce, Yb and the actinides in our tests, it told rightly whether a magnet has a net moment or is an antiferromagnet in 29 of 41, and gave moments to 30 of 43 that have no magnetic order."}, "notes": ["The moments are spins alone, and a site's is that within a sphere whose radius is about 0.4 of its atom's shortest bond.", "The values with spin–orbit coupling rest on a further run, with no atom moved and the spins started along c. All the others leave it out. A small change in an actinide's spin doesn't show that the coupling matters little.", "A partly filled 5f shell has several states in r²SCAN, and a calculation can end in one that is up to 0.1 eV per atom above the lowest, with another gap and another ranking of the magnetic orders. In our tests, r²SCAN's volumes for metals with moments on plutonium ran from 6% too small to 10% too large.", "The moments on plutonium are the spins alone, without the orbital moment, which opposes the spin and is usually as large or larger. The real moments on plutonium, and their order, may be quite different, and in many such metals they vanish. With five 5f electrons plutonium's real moment is about 1 μB at most, and with six it is zero, so a larger spin here doesn't mean a larger real moment.", "DFT can miss strong correlation in the 5f bands of plutonium, so the real states at the Fermi level may be quite different.", "r²SCAN can give a metal moments that are too large, or that the real one lacks, and can choose the wrong order."], "caution": "Some of these results are doubtful; see the notes after them.", "structure": {"cell": {"a": 11.024, "b": 4.025, "c": 7.121, "beta": 126.53}, "sites": [["Pu", "4i", 0.4319, 0, 0.7079], ["Tc", "4i", 0.2011, 0, 0.0798], ["Ge", "4i", 0.1476, 0, 0.6828], ["C", "2a", 0, 0, 0]], "relaxed_in": "r²SCAN", "starting_structure": "a calculated one from the Alexandria database"}, "values": {"magnetic_order": "antiferromagnetic", "kind_of_order_is_decided_in_this_method": false, "net_moment_μB_per_formula_unit": 0.0, "site_moments_μB": {"Pu": [4.65, -4.65]}, "with_spin_orbit": {"sizes_of_spin_moments_μB": {"Pu": 4.39}}, "without_it_on_the_same_k_points": {"sizes_of_spin_moments_μB": {"Pu": 4.65}}, "list_of_orders": [{"order": "parallel spins", "energy_meV_per_magnetic_atom": 0}, {"order": "the ground state's order (spins opposed in none of the Pu–Pu pairs at 3.57 Å, half at 3.80 Å and none at 4.09 Å)", "energy_meV_per_magnetic_atom": 1.5}, {"order": "spins opposed in none of the Pu–Pu pairs at 3.57 Å, half at 3.80 Å and all at 4.09 Å", "energy_meV_per_magnetic_atom": 3.2}, {"order": "spins opposed in half of the Pu–Pu pairs at 3.57 Å, half at 3.80 Å and all at 4.09 Å", "energy_meV_per_magnetic_atom": 4.4}, {"order": "spins opposed in all of the Pu–Pu pairs at 3.57 Å, none at 3.80 Å and none at 4.09 Å", "energy_meV_per_magnetic_atom": 5.3}]}, "ground_state": {"method": "r²SCAN", "program": "dft", "energy_above_hull_meV_per_atom": 0}, "notes_on_the_results": {"notes": ["By their coarse meshes of k-points, the list's energies can be several meV off.", "The magnetic order is undecided, since the lowest states are too close to rank with confidence. One of them has a net moment of 10.2 μB per formula unit, and the values are for another. Spins are parallel out to 3.48 Å, and opposed in half of the Pu–Pu pairs at 3.84 Å and in 2/3 at 4.03 Å. The spins form alternating (110) layers, 3.7 Å apart.", "This is the lowest state found from 13 collinear starts. The list's distances and energies, per Pu, are from rougher runs with fewer k-points, on the structure to which parallel spins first relaxed. With the two compared states relaxed and with the full k-points, this state lies 0.7 meV per Pu below parallel spins. The list leaves out further states, from +9.0 up.", "Parallel spins gain 11.6 meV per Pu in another structure, to which an opposed order led, and the comparison allows for that. Much of that gain may come from another filling of the f orbitals, and not from the atoms' moves.", "In its magnetic order, a distortion strains the crystal by up to 0.9% and shifts atoms by up to 0.02 Å, which is averaged out in the structure that is given.", "Spin–orbit coupling takes the ground state's density of states at the Fermi level from 0.79 to 1.01 per eV per atom. So large a change may come from a sharp peak, and is then unreliable."]}}